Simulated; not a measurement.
{"material": "amorphous Ta₂O₅ on 3C-SiC", "family": "amorphous insulators on silicon, germanium and other cubic channels", "design": {"channel": "3C-SiC", "host": "Ta", "guest": null, "share": 0.4, "nitrogen": 0}, "what": "one periodic stack of amorphous Ta₂O₅ and 3C-SiC(001), with two interfaces", "formula": "Ta22C60O75Si70", "method": "A stack is periodic, with two abrupt interfaces on 3C-SiC(001), and has no native oxide, interlayer, hydrogen or fixed charge. Both of the channel's faces end in Si. The insulator has just enough extra anions to take the electrons of the faces' cut bonds. The insulator was melted and quenched between the faces by the learned potential PET-MAD, with every mass set to 25 u, under restraints that keep the channel whole, its back bonds free of anions, the anions apart and the film unpolarised. Then r²SCAN relaxed it for up to about eight steps at one k-point, with the channel's inner planes held, and lined up the two sides by the potentials at their atoms. The insulator's edges are medians over 6 cells of the glass alone, which PET-MAD quenched and r²SCAN relaxed. They are from PBE0 with 1/ε∞ of exact exchange, in one snapshot of PET-MAD's zero-point and 300 K vibrations. The channel's edges are HSE06's at r²SCAN's lattice, with the valence edge raised as spin–orbit coupling raises r²SCAN's. The code is our DFT code, but for the channel's lattice and spin–orbit shift and the glass's ε∞, which are VASP's.", "check_against_measurements": {"summary": "This method failed its check, against internal photoemission from one group on 12 channels and photoemission from seven groups on silicon. Between channels, a change in the insulator's conduction edge over the channel's valence edge was 0.68 eV off (root mean square), where 0.5 was allowed and predicting no change gives 0.70. A change of insulator was 0.69 eV off for electrons, against 0.64, and 0.87 for holes, against 0.92. Without silica, both were about twice as far off as predicting no change. Against internal photoemission, the conduction edges of insulators other than silica lay 0.5 eV too low on silicon, on average, and 0.5 eV too high on germanium. Barriers for holes were 0.7 eV too high on average, and Al₂O₃'s and HfO₂'s on silicon 0.9 to 2.3 eV too high. Nine of the alloy channels weren't compared, SiGe among them. The channel's gap, which the barrier for electrons subtracts, is unchecked, as are the density, the permittivity and the bonds.", "properties": {}}, "caveats": ["The potential feels no long-range field, and it sets where the ions near the interface end up, and so the interface's dipole. Melting eight pairs again in r²SCAN moved their mean barriers by up to 0.7 eV, and the standard errors leave that out.", "A stack has a gap if r²SCAN gives it over 0.3 eV at its one k-point. The others are averaged in, and the mean is unsound if they are the majority.", "By our own rule, a cell is partly crystallised if its cations' strongest Bragg peak is over half a perfect crystal's. Glassy ones have 0.15 to 0.4 of it, and some lie between.", "The hybrid's gaps of these glasses can miss those of real films by about 2 eV either way. Silica's is 9.9 eV against a measured 8.9 (Afanas'ev and Stesmans, 2000)."], "this_stack": {"electron_barrier_ev": 1.149, "hole_barrier_ev": 2.31, "r2scan_gap_at_one_k_point_ev": 2.271}, "mean_of_all_stacks": {"electron_barrier_ev": 1.154, "hole_barrier_ev": 2.304, "percent_with_a_gap": 100.0}, "partly_crystallised": false, "strongest_bragg_peak_of_the_cations": 0.308, "mean_atom_of_the_channel_faces": {"bonds_to_insulator_anions": 2.1, "bonds_to_insulator_cations": 0.0, "bonds_along_the_face": 0.0, "share_with_under_four_bonds": 0.0}, "largest_force_left_ev_angstrom": 0.63, "quench_ps": 13.8, "structure_from_learned_potential": {"lattice_angstrom": [[8.708, 4.354, 0.0], [-4.354, 8.708, 0.0], [0.0, 0.0, 30.201]], "sites_fractional": [["Si", 0.0081, 0.0047, 0.4295], ["Si", 0.2865, 0.0956, 0.4284], ["Si", 0.2146, 0.4058, 0.429], ["Si", 0.4993, 0.4973, 0.4306], ["Si", 0.3693, 0.7846, 0.432], ["Si", 0.7218, 0.9018, 0.4401], ["Si", 0.5646, 0.1915, 0.434], ["Si", 0.9358, 0.3051, 0.4374], ["Si", 0.7872, 0.6161, 0.4386], ["Si", 0.0859, 0.6945, 0.43], ["C", 0.2499, 0.2502, 0.3941], ["C", 0.3447, 0.9431, 0.3965], ["C", 0.4454, 0.648, 0.3959], ["C", 0.5453, 0.3447, 0.3966], ["C", 0.6488, 0.0498, 0.3998], ["C", 0.7481, 0.7547, 0.3968], ["C", 0.849, 0.4494, 0.4025], ["C", 0.9546, 0.1559, 0.3966], ["C", 0.0456, 0.8497, 0.3954], ["C", 0.1499, 0.5506, 0.3945], ["Si", 0.0998, 0.2019, 0.3591], ["Si", 0.1967, 0.8977, 0.3594], ["Si", 0.2987, 0.5996, 0.3591], ["Si", 0.3999, 0.299, 0.359], ["Si", 0.501, 0.9964, 0.3617], ["Si", 0.599, 0.7025, 0.3612], ["Si", 0.7021, 0.3971, 0.3631], ["Si", 0.7981, 0.1028, 0.362], ["Si", 0.8955, 0.7999, 0.36], ["Si", 0.9958, 0.4985, 0.3615], ["C", 0.15, 0.05, 0.3244], ["C", 0.45, 0.15, 0.3244], ["C", 0.35, 0.45, 0.3244], ["C", 0.65, 0.55, 0.3244], ["C", 0.55, 0.85, 0.3244], ["C", 0.85, 0.95, 0.3244], ["C", 0.75, 0.25, 0.3244], ["C", 0.05, 0.35, 0.3244], ["C", 0.95, 0.65, 0.3244], ["C", 0.25, 0.75, 0.3244], ["Si", 0.0, 0.0, 0.2883], ["Si", 0.3, 0.1, 0.2883], ["Si", 0.2, 0.4, 0.2883], ["Si", 0.5, 0.5, 0.2883], ["Si", 0.4, 0.8, 0.2883], ["Si", 0.7, 0.9, 0.2883], ["Si", 0.6, 0.2, 0.2883], ["Si", 0.9, 0.3, 0.2883], ["Si", 0.8, 0.6, 0.2883], ["Si", 0.1, 0.7, 0.2883], ["C", 0.25, 0.25, 0.2523], ["C", 0.35, 0.95, 0.2523], ["C", 0.45, 0.65, 0.2523], ["C", 0.55, 0.35, 0.2523], ["C", 0.65, 0.05, 0.2523], ["C", 0.75, 0.75, 0.2523], ["C", 0.85, 0.45, 0.2523], ["C", 0.95, 0.15, 0.2523], ["C", 0.05, 0.85, 0.2523], ["C", 0.15, 0.55, 0.2523], ["Si", 0.1, 0.2, 0.2163], ["Si", 0.2, 0.9, 0.2163], ["Si", 0.3, 0.6, 0.2163], ["Si", 0.4, 0.3, 0.2163], ["Si", 0.5, 1.0, 0.2163], ["Si", 0.6, 0.7, 0.2163], ["Si", 0.7, 0.4, 0.2163], ["Si", 0.8, 0.1, 0.2163], ["Si", 0.9, 0.8, 0.2163], ["Si", 1.0, 0.5, 0.2163], ["C", 0.15, 0.05, 0.1802], ["C", 0.45, 0.15, 0.1802], ["C", 0.35, 0.45, 0.1802], ["C", 0.65, 0.55, 0.1802], ["C", 0.55, 0.85, 0.1802], ["C", 0.85, 0.95, 0.1802], ["C", 0.75, 0.25, 0.1802], ["C", 0.05, 0.35, 0.1802], ["C", 0.95, 0.65, 0.1802], ["C", 0.25, 0.75, 0.1802], ["Si", 0.0, 0.0, 0.1442], ["Si", 0.3, 0.1, 0.1442], ["Si", 0.2, 0.4, 0.1442], ["Si", 0.5, 0.5, 0.1442], ["Si", 0.4, 0.8, 0.1442], ["Si", 0.7, 0.9, 0.1442], ["Si", 0.6, 0.2, 0.1442], ["Si", 0.9, 0.3, 0.1442], ["Si", 0.8, 0.6, 0.1442], ["Si", 0.1, 0.7, 0.1442], ["C", 0.25, 0.25, 0.1081], ["C", 0.35, 0.95, 0.1081], ["C", 0.45, 0.65, 0.1081], ["C", 0.55, 0.35, 0.1081], ["C", 0.65, 0.05, 0.1081], ["C", 0.75, 0.75, 0.1081], ["C", 0.85, 0.45, 0.1081], ["C", 0.95, 0.15, 0.1081], ["C", 0.05, 0.85, 0.1081], ["C", 0.15, 0.55, 0.1081], ["Si", 0.1038, 0.2037, 0.0707], ["Si", 0.2004, 0.9028, 0.073], ["Si", 0.2997, 0.6011, 0.0736], ["Si", 0.3961, 0.2984, 0.0706], ["Si", 0.499, 0.9992, 0.0717], ["Si", 0.6012, 0.6983, 0.0729], ["Si", 0.6998, 0.4, 0.0725], ["Si", 0.7994, 0.1019, 0.0725], ["Si", 0.898, 0.804, 0.0731], ["Si", 0.9998, 0.5035, 0.0722], ["C", 0.1532, 0.051, 0.0354], ["C", 0.4448, 0.146, 0.033], ["C", 0.3481, 0.4546, 0.0369], ["C", 0.6502, 0.5491, 0.0365], ["C", 0.5526, 0.8464, 0.0372], ["C", 0.8492, 0.9537, 0.0366], ["C", 0.75, 0.2512, 0.0363], ["C", 0.0544, 0.358, 0.0339], ["C", 0.9467, 0.6565, 0.0375], ["C", 0.2498, 0.7517, 0.0385], ["Si", 0.9982, 0.0101, 0.0021], ["Si", 0.3032, 0.0683, 0.9947], ["Si", 0.1965, 0.441, 0.9987], ["Si", 0.5006, 0.4942, 0.0018], ["Si", 0.4051, 0.7837, 0.0035], ["Si", 0.7001, 0.9002, 0.0016], ["Si", 0.6002, 0.198, 0.001], ["Si", 0.8993, 0.3064, 0.0016], ["Si", 0.7991, 0.6032, 0.002], ["Si", 0.0935, 0.7214, 0.0041], ["O", 0.2166, 0.3171, 0.6354], ["O", 0.6352, 0.9844, 0.4833], ["O", 0.4825, 0.2752, 0.6642], ["O", 0.9763, 0.2225, 0.6186], ["O", 0.4173, 0.1433, 0.4578], ["O", 0.0086, 0.5336, 0.6343], ["O", 0.055, 0.7051, 0.5629], ["O", 0.261, 0.3783, 0.955], ["O", 0.7672, 0.2542, 0.6654], ["O", 0.0747, 0.4369, 0.8927], ["Ta", 0.7526, 0.1314, 0.5132], ["O", 0.5702, 0.7861, 0.6333], ["O", 0.1364, 0.5862, 0.976], ["O", 0.5528, 0.3479, 0.977], ["O", 0.8402, 0.8168, 0.7894], ["O", 0.5503, 0.5795, 0.7017], ["O", 0.1057, 0.5408, 0.7192], ["Ta", 0.7297, 0.8946, 0.6141], ["O", 0.6487, 0.4621, 0.6158], ["O", 0.4523, 0.6411, 0.9767], ["O", 0.0689, 0.8128, 0.6916], ["O", 0.2238, 0.7414, 0.4577], ["O", 0.1823, 0.1912, 0.5505], ["Ta", 0.1453, 0.9615, 0.8626], ["O", 0.729, 0.762, 0.4786], ["Ta", 0.4654, 0.9763, 0.8191], ["O", 0.0691, 0.127, 0.8827], ["O", 0.4709, 0.2468, 0.5759], ["O", 0.7358, 0.2233, 0.5657], ["O", 0.2482, 0.1283, 0.949], ["O", 0.7267, 0.7056, 0.5641], ["Ta", 0.5878, 0.8148, 0.5228], ["O", 0.4329, 0.6957, 0.5498], ["Ta", 0.9302, 0.2689, 0.7847], ["O", 0.8293, 0.4255, 0.7937], ["Ta", 0.7894, 0.6276, 0.7911], ["O", 0.3556, 0.0334, 0.7051], ["O", 0.8731, 0.9704, 0.4603], ["O", 0.95, 0.647, 0.4583], ["O", 0.6262, 0.9076, 0.836], ["O", 0.8411, 0.6163, 0.7284], ["Ta", 0.0401, 0.6043, 0.8656], ["O", 0.9633, 0.2612, 0.7253], ["O", 0.8354, 0.116, 0.8056], ["O", 0.1099, 0.5906, 0.81], ["O", 0.1046, 0.3227, 0.8033], ["Ta", 0.1964, 0.2721, 0.9047], ["O", 0.7506, 0.7515, 0.9767], ["Ta", 0.9736, 0.6487, 0.6852], ["O", 0.1193, 0.0823, 0.6812], ["O", 0.3368, 0.9941, 0.8673], ["O", 0.6258, 0.0513, 0.6273], ["O", 0.3135, 0.0563, 0.6257], ["Ta", 0.2665, 0.658, 0.5775], ["Ta", 0.3085, 0.2087, 0.6807], ["Ta", 0.9023, 0.6136, 0.5824], ["O", 0.1128, 0.9632, 0.8061], ["O", 0.4543, 0.9617, 0.5454], ["O", 0.3546, 0.452, 0.4568], ["O", 0.636, 0.2452, 0.4798], ["O", 0.3564, 0.5723, 0.6275], ["Ta", 0.0973, 0.332, 0.5859], ["O", 0.149, 0.049, 0.4568], ["O", 0.7371, 0.9527, 0.5534], ["O", 0.64, 0.5378, 0.4577], ["O", 0.3604, 0.9185, 0.9756], ["Ta", 0.201, 0.4605, 0.7652], ["O", 0.3829, 0.8294, 0.7905], ["Ta", 0.6321, 0.256, 0.6226], ["Ta", 0.7329, 0.9734, 0.7716], ["O", 0.3609, 0.5548, 0.7712], ["Ta", 0.3536, 0.1069, 0.5682], ["O", 0.6513, 0.0486, 0.9766], ["O", 0.0986, 0.7786, 0.8861], ["O", 0.2734, 0.3098, 0.7319], ["O", 0.2353, 0.811, 0.6172], ["Ta", 0.9263, 0.1334, 0.6741], ["Ta", 0.5396, 0.5988, 0.642], ["O", 0.3407, 0.7674, 0.7018], ["O", 0.8366, 0.7166, 0.6395], ["Ta", 0.2381, 0.906, 0.6723], ["O", 0.2118, 0.482, 0.5612], ["O", 0.0821, 0.3632, 0.4583], ["O", 0.8496, 0.4552, 0.9767], ["O", 0.8201, 0.0286, 0.7197], ["O", 0.4708, 0.7971, 0.4729], ["O", 0.8872, 0.9747, 0.6373], ["O", 0.606, 0.6287, 0.7922], ["O", 0.9359, 0.4398, 0.5597], ["O", 0.0463, 0.8636, 0.9769], ["O", 0.3287, 0.2856, 0.8667], ["O", 0.8552, 0.6198, 0.8535], ["O", 0.9494, 0.1579, 0.9768], ["O", 0.61, 0.8444, 0.7396], ["O", 0.8936, 0.2306, 0.485], ["Ta", 0.4701, 0.7122, 0.7466], ["O", 0.5582, 0.0879, 0.7783]]}, "structure_after_r2scan": {"lattice_angstrom": [[8.708, 4.354, 0.0], [-4.354, 8.708, 0.0], [0.0, 0.0, 30.201]], "sites_fractional": [["Si", 0.0106, 0.0054, 0.4291], ["Si", 0.2889, 0.0964, 0.4285], ["Si", 0.2151, 0.4059, 0.4283], ["Si", 0.4996, 0.4975, 0.4301], ["Si", 0.3702, 0.7853, 0.4308], ["Si", 0.723, 0.9, 0.4391], ["Si", 0.5689, 0.1922, 0.4354], ["Si", 0.9372, 0.3054, 0.4357], ["Si", 0.7897, 0.614, 0.4377], ["Si", 0.088, 0.6941, 0.4293], ["C", 0.2509, 0.25, 0.3941], ["C", 0.3459, 0.944, 0.3963], ["C", 0.4464, 0.6481, 0.3954], ["C", 0.5475, 0.344, 0.3972], ["C", 0.6514, 0.0497, 0.4003], ["C", 0.7487, 0.7544, 0.3965], ["C", 0.8499, 0.4485, 0.402], ["C", 0.9552, 0.155, 0.3961], ["C", 0.0453, 0.8499, 0.3954], ["C", 0.1509, 0.5507, 0.394], ["Si", 0.101, 0.2019, 0.3589], ["Si", 0.1974, 0.8981, 0.3594], ["Si", 0.2992, 0.5997, 0.3588], ["Si", 0.4011, 0.2987, 0.3594], ["Si", 0.5019, 0.9974, 0.3617], ["Si", 0.5994, 0.7022, 0.3609], ["Si", 0.7024, 0.397, 0.3629], ["Si", 0.7991, 0.1025, 0.3618], ["Si", 0.8962, 0.8003, 0.3598], ["Si", 0.997, 0.4983, 0.3613], ["C", 0.15, 0.05, 0.3244], ["C", 0.45, 0.15, 0.3244], ["C", 0.35, 0.45, 0.3244], ["C", 0.65, 0.55, 0.3244], ["C", 0.55, 0.85, 0.3244], ["C", 0.85, 0.95, 0.3244], ["C", 0.75, 0.25, 0.3244], ["C", 0.05, 0.35, 0.3244], ["C", 0.95, 0.65, 0.3244], ["C", 0.25, 0.75, 0.3244], ["Si", 0.0, 0.0, 0.2883], ["Si", 0.3, 0.1, 0.2883], ["Si", 0.2, 0.4, 0.2883], ["Si", 0.5, 0.5, 0.2883], ["Si", 0.4, 0.8, 0.2883], ["Si", 0.7, 0.9, 0.2883], ["Si", 0.6, 0.2, 0.2883], ["Si", 0.9, 0.3, 0.2883], ["Si", 0.8, 0.6, 0.2883], ["Si", 0.1, 0.7, 0.2883], ["C", 0.25, 0.25, 0.2523], ["C", 0.35, 0.95, 0.2523], ["C", 0.45, 0.65, 0.2523], ["C", 0.55, 0.35, 0.2523], ["C", 0.65, 0.05, 0.2523], ["C", 0.75, 0.75, 0.2523], ["C", 0.85, 0.45, 0.2523], ["C", 0.95, 0.15, 0.2523], ["C", 0.05, 0.85, 0.2523], ["C", 0.15, 0.55, 0.2523], ["Si", 0.1, 0.2, 0.2163], ["Si", 0.2, 0.9, 0.2163], ["Si", 0.3, 0.6, 0.2163], ["Si", 0.4, 0.3, 0.2163], ["Si", 0.5, 1.0, 0.2163], ["Si", 0.6, 0.7, 0.2163], ["Si", 0.7, 0.4, 0.2163], ["Si", 0.8, 0.1, 0.2163], ["Si", 0.9, 0.8, 0.2163], ["Si", 1.0, 0.5, 0.2163], ["C", 0.15, 0.05, 0.1802], ["C", 0.45, 0.15, 0.1802], ["C", 0.35, 0.45, 0.1802], ["C", 0.65, 0.55, 0.1802], ["C", 0.55, 0.85, 0.1802], ["C", 0.85, 0.95, 0.1802], ["C", 0.75, 0.25, 0.1802], ["C", 0.05, 0.35, 0.1802], ["C", 0.95, 0.65, 0.1802], ["C", 0.25, 0.75, 0.1802], ["Si", 0.0, 0.0, 0.1442], ["Si", 0.3, 0.1, 0.1442], ["Si", 0.2, 0.4, 0.1442], ["Si", 0.5, 0.5, 0.1442], ["Si", 0.4, 0.8, 0.1442], ["Si", 0.7, 0.9, 0.1442], ["Si", 0.6, 0.2, 0.1442], ["Si", 0.9, 0.3, 0.1442], ["Si", 0.8, 0.6, 0.1442], ["Si", 0.1, 0.7, 0.1442], ["C", 0.25, 0.25, 0.1081], ["C", 0.35, 0.95, 0.1081], ["C", 0.45, 0.65, 0.1081], ["C", 0.55, 0.35, 0.1081], ["C", 0.65, 0.05, 0.1081], ["C", 0.75, 0.75, 0.1081], ["C", 0.85, 0.45, 0.1081], ["C", 0.95, 0.15, 0.1081], ["C", 0.05, 0.85, 0.1081], ["C", 0.15, 0.55, 0.1081], ["Si", 0.1039, 0.2021, 0.0705], ["Si", 0.2008, 0.9021, 0.0724], ["Si", 0.2999, 0.6009, 0.0737], ["Si", 0.3965, 0.2974, 0.0706], ["Si", 0.4987, 0.9986, 0.0712], ["Si", 0.6015, 0.698, 0.0727], ["Si", 0.7, 0.3994, 0.0722], ["Si", 0.7998, 0.101, 0.0723], ["Si", 0.8984, 0.8028, 0.0727], ["Si", 0.9996, 0.503, 0.0722], ["C", 0.1539, 0.0503, 0.0339], ["C", 0.4435, 0.1446, 0.032], ["C", 0.349, 0.4541, 0.0376], ["C", 0.6507, 0.5486, 0.0364], ["C", 0.5525, 0.8455, 0.0368], ["C", 0.8494, 0.9523, 0.0361], ["C", 0.75, 0.25, 0.036], ["C", 0.0535, 0.3563, 0.0342], ["C", 0.9473, 0.655, 0.0371], ["C", 0.25, 0.7501, 0.0381], ["Si", 0.9981, 0.0071, 0.0014], ["Si", 0.3036, 0.0643, 0.9929], ["Si", 0.1968, 0.4377, 0.0007], ["Si", 0.5008, 0.4932, 0.002], ["Si", 0.4055, 0.7813, 0.0034], ["Si", 0.7001, 0.8988, 0.0014], ["Si", 0.6002, 0.1968, 0.0007], ["Si", 0.8994, 0.3047, 0.0013], ["Si", 0.7994, 0.6019, 0.0016], ["Si", 0.0946, 0.7174, 0.0036], ["O", 0.2994, 0.2418, 0.6343], ["O", 0.6373, 0.9792, 0.4832], ["O", 0.5484, 0.2084, 0.6696], ["O", 0.0405, 0.2066, 0.6341], ["O", 0.421, 0.143, 0.4573], ["O", 0.1118, 0.4953, 0.6311], ["O", 0.1456, 0.6643, 0.5582], ["O", 0.2676, 0.3645, 0.9593], ["O", 0.8221, 0.1797, 0.6734], ["O", 0.1716, 0.4639, 0.8855], ["Ta", 0.7676, 0.1162, 0.5106], ["O", 0.6647, 0.7131, 0.6362], ["O", 0.1391, 0.5803, 0.9758], ["O", 0.5528, 0.3473, 0.9771], ["O", 0.9137, 0.7434, 0.7893], ["O", 0.6064, 0.5085, 0.7089], ["O", 0.1905, 0.4807, 0.713], ["Ta", 0.7973, 0.8404, 0.6107], ["O", 0.7174, 0.3978, 0.6233], ["O", 0.4515, 0.6385, 0.9764], ["O", 0.1392, 0.7594, 0.7021], ["O", 0.2259, 0.7418, 0.4561], ["O", 0.2142, 0.1488, 0.5574], ["Ta", 0.2051, 0.9803, 0.8595], ["O", 0.7348, 0.7576, 0.478], ["Ta", 0.5392, 0.9216, 0.8208], ["O", 0.1055, 0.148, 0.8725], ["O", 0.5319, 0.1923, 0.5813], ["O", 0.7941, 0.1742, 0.5688], ["O", 0.2518, 0.1136, 0.9436], ["O", 0.8368, 0.6847, 0.5641], ["Ta", 0.5926, 0.8057, 0.5202], ["O", 0.4911, 0.6606, 0.5511], ["Ta", 0.0281, 0.1863, 0.7969], ["O", 0.9206, 0.3503, 0.8005], ["Ta", 0.8737, 0.5436, 0.7904], ["O", 0.415, 0.9774, 0.715], ["O", 0.8747, 0.9728, 0.4615], ["O", 0.9524, 0.6454, 0.4573], ["O", 0.6968, 0.8465, 0.8395], ["O", 0.9208, 0.5428, 0.727], ["Ta", 0.1026, 0.6103, 0.8559], ["O", 0.0346, 0.1838, 0.7366], ["O", 0.8993, 0.0455, 0.8104], ["O", 0.1388, 0.5646, 0.7977], ["O", 0.1944, 0.2956, 0.8077], ["Ta", 0.2408, 0.2771, 0.9042], ["O", 0.7501, 0.7502, 0.9764], ["Ta", 0.0552, 0.5959, 0.6859], ["O", 0.1843, 0.0248, 0.6837], ["O", 0.3963, 0.9813, 0.8618], ["O", 0.684, 0.9876, 0.6302], ["O", 0.3855, 0.986, 0.6344], ["Ta", 0.3304, 0.6047, 0.5816], ["Ta", 0.3744, 0.1477, 0.6865], ["Ta", 0.9902, 0.5806, 0.5814], ["O", 0.1701, 0.0091, 0.8021], ["O", 0.4538, 0.9351, 0.5461], ["O", 0.3548, 0.4525, 0.456], ["O", 0.6417, 0.2355, 0.4832], ["O", 0.433, 0.5159, 0.629], ["Ta", 0.1505, 0.298, 0.5931], ["O", 0.1503, 0.0498, 0.4563], ["O", 0.741, 0.9141, 0.5527], ["O", 0.641, 0.5378, 0.4568], ["O", 0.3607, 0.9136, 0.9741], ["Ta", 0.2691, 0.4165, 0.7658], ["O", 0.4506, 0.7735, 0.7948], ["Ta", 0.6957, 0.1881, 0.6269], ["Ta", 0.8104, 0.9034, 0.7759], ["O", 0.4227, 0.5075, 0.7829], ["Ta", 0.3864, 0.0769, 0.5796], ["O", 0.6515, 0.0473, 0.9761], ["O", 0.1477, 0.7972, 0.8721], ["O", 0.3478, 0.2649, 0.7346], ["O", 0.2935, 0.744, 0.6261], ["Ta", 0.9896, 0.0732, 0.6799], ["Ta", 0.6102, 0.5332, 0.6488], ["O", 0.4189, 0.7069, 0.7063], ["O", 0.932, 0.6708, 0.6397], ["Ta", 0.3079, 0.8457, 0.68], ["O", 0.2833, 0.4276, 0.5646], ["O", 0.082, 0.3641, 0.4571], ["O", 0.8503, 0.4535, 0.9764], ["O", 0.8947, 0.9512, 0.7225], ["O", 0.4716, 0.7947, 0.4723], ["O", 0.9502, 0.9387, 0.6331], ["O", 0.6893, 0.5499, 0.7914], ["O", 0.9993, 0.3984, 0.562], ["O", 0.0472, 0.8597, 0.9761], ["O", 0.3974, 0.2686, 0.8781], ["O", 0.9188, 0.5735, 0.8547], ["O", 0.9504, 0.1562, 0.9761], ["O", 0.6792, 0.7783, 0.744], ["O", 0.8943, 0.2315, 0.4831], ["Ta", 0.544, 0.6471, 0.753], ["O", 0.6327, 0.0213, 0.7787]]}, "definitions": "The barrier for holes is the channel's valence edge less the insulator's, and that for electrons is the insulator's conduction edge less the channel's. By our own rule, the glass's valence edge passes over one filled level for every 20 anions, which in oxides usually puts it 0.2 to 0.7 eV under the highest, and with nitrogen can put it further. Its conduction edge passes over up to as many empty levels that are spread over fewer than ten atoms.", "run_times": ["r²SCAN and HSE06 on the channel's crystal in our DFT code (8 atoms): 9 s on 16 vCPUs (AMD EPYC).", "melt, quench and vibrations of the glass with PET-MAD, 6 runs (98 atoms): 900 to 1,981 s each on 4 vCPUs (AMD EPYC, Intel Xeon).", "r²SCAN relaxation of the glass in our DFT code, 6 runs (98 atoms): 135 to 507 s each on 16 vCPUs (AMD EPYC, Intel Xeon).", "levels of the glass in our DFT code, once with HSE06 and twice with dielectric-dependent PBE0, 6 runs (98 atoms): 205 to 414 s each on 16 vCPUs (AMD EPYC).", "melt and quench of the insulator on the channel with PET-MAD, 10 runs (227 atoms): 835 to 3,066 s each on 16 vCPUs (AMD EPYC, Intel Xeon).", "r²SCAN relaxation of the stack in our DFT code, 10 runs (227 atoms): 102 to 287 s each on 16 vCPUs (Intel Xeon)."]}